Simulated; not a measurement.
{"formula": "CuF3", "space_group": "C2/m", "property": "effective masses", "method": {"name": "r²SCAN+rVV10 without spin–orbit coupling or phonons, as the bare bands' conductivity masses, averaged over each edge's carriers at 300 K", "program": "The DFT code and BoltzTraP2 26.3.1"}, "notes": ["The layers lie in the ab plane.", "A carrier's mass is the harmonic mean over directions.", "The distance to the next band is the least at one k-point, among the states within 0.1 eV of the edge.", "The moments are held in their order, which a real crystal may have lost at 300 K. Another order, even of nearly the same energy, can halve or double a heavy mass.", "Values are capped at 50 mₑ. A heavier mass is only rough, and the interpolation's noise can make it far too light.", "The remaining notes are on the crystal's structure and ground state.", "Without a U, the gap in r²SCAN+rVV10 of a compound with moments on an open d shell can be several times too narrow.", "r²SCAN+rVV10 can choose the wrong magnetic order, or give one to a crystal that really has none."], "caution": "Some of these results are doubtful; see the notes after them.", "structure": {"cell": {"a": 4.987, "b": 8.623, "c": 4.683, "beta": 110.46}, "sites": [["Cu", "4g", 0, 0.1665, 0], ["F", "4i", 0.2151, 0, 0.2333], ["F", "8j", 0.2444, 0.1796, 0.769]], "relaxed_in": "r²SCAN+rVV10", "starting_structure": "a calculated one from the Alexandria database"}, "values": {"electron_mass_mₑ": 9.4, "electron_masses_by_direction_mₑ": {"along a": 6.1, "along b": 6.5, "normal to the ab plane": "over 50"}, "electron_mass_within_layers_mₑ": 6.3, "electron_density_of_states_mass_mₑ": 13, "effective_density_of_conduction_states_at_300_K_per_cm3": 1.2e+21, "distance_to_the_next_conduction_band_of_its_spin_eV": 0.03, "hole_mass_mₑ": 12, "hole_masses_by_direction_mₑ": {"along b": 7.9, "along a": 8.4, "normal to the ab plane": "over 50"}, "hole_mass_within_layers_mₑ": 8.2, "hole_density_of_states_mass_mₑ": 15, "effective_density_of_valence_states_at_300_K_per_cm3": 1.5e+21, "distance_to_the_next_valence_band_of_its_spin_eV": 0.01}, "ground_state": {"method": "r²SCAN+rVV10", "program": "dft", "energy_above_hull_meV_per_atom": 59, "magnetic_order": "antiferromagnetic"}, "notes_on_the_results": {"notes": ["Electrons: 6.12 mₑ along a, 6.49 along b and 490 normal to the ab plane, with a harmonic mean of 9.39. Within the layers the mass runs from 6.12 mₑ along a to 6.49 along b, with a harmonic mean of 6.30. Their density-of-states mass, with all bands and valleys, is 13.0 mₑ. At the edge's own wavevector, the next band of its spin lies 0.28 eV higher. Among the states within 0.1 eV of the edge, that vertical distance falls to about 0.03 eV.", "Holes: 7.92 mₑ along b, 8.39 along a and 1600 normal to the ab plane, with a harmonic mean of 12.2. Within the layers the mass runs from 7.92 mₑ along b to 8.39 along a, with a harmonic mean of 8.15. Their density-of-states mass, with all bands and valleys, is 15.5 mₑ. At the edge's own wavevector, the next band of its spin lies 0.24 eV lower. Among the states within 0.1 eV of the edge, that vertical distance falls to about 0.01 eV.", "The gap of these bands, 1.78 eV, is well under HSE06's, 3.82, but HSE06 can overstate the gaps of such compounds, so either may be the nearer.", "The magnetic cell is twice as large as the crystal's primitive cell. That folds the bands, so the next band can be the same one, brought from another wavevector.", "The remaining notes are on the crystal's structure and ground state.", "The crystal lies 59 meV per atom above another structure of this formula, one from our own calculations in space group R-3c."], "on_the_method": {"known_error": "We have no test on magnets or on bands as narrow as its electrons' and holes', whose masses depend strongly on the functional, and whose real carriers often hop as small polarons."}}, "run_times": {"this_property": ["r²SCAN+rVV10 single point with band energies, 6 runs (16 atoms, 256 k-points, spin-polarised): from 8 s (bands at 2 k-points) to 39 s (bands at 320 k-points) on 16 vCPUs, summing to 2.3 min.", "BoltzTraP2, band interpolation and Boltzmann transport (16 atoms, 16 bands, 386 irreducible k-points): 15 s on 4 vCPUs (AMD EPYC).", "Together these used 38 vCPU-minutes."]}}